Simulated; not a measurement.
{"formula": "Au4Ga3", "space_group": "I4/mmm", "property": "Bader charges", "method": {"name": "r²SCAN, with Bader's analysis of the density", "program": "our DFT code", "known_error": "In our tests on over 100 crystals, our DFT code's and VASP's mean charges of an element differed by 0.01 e in the median, and by about 0.3 e at most, in perchlorates, where our DFT code's match a calculation with all the electrons."}, "notes": ["Sites are numbered by element in the order of the structure's list, and are given only where an element's atoms differ by 0.05 e or more.", "A Bader charge is not an oxidation state: in a salt it's usually smaller, and in an alloy it also counts how the atoms share the space.", "Our own script averages the atoms' charges, and gives any maximum of the density on a bond between two like atoms of a non-metal or metalloid to those atoms.", "Electrons between the atoms, as in an electride, count as an atom's unless the density has a maximum there.", "The values leave out spin–orbit coupling."], "values": {"mean_charges_e": {"Au": -0.49, "Ga": 0.65}, "charges_of_unlike_sites_e": {"Au1": -0.57, "Au2": -0.41}, "mean_basin_volumes_Å3": {"Au": 20.4, "Ga": 13.3}}, "structure": {"cell": {"a": 3.611, "c": 18.641}, "sites": [["Au", "4e", 0, 0, 0.1541], ["Au", "4e", 0, 0, 0.4279], ["Ga", "2a", 0, 0, 0], ["Ga", "4e", 0, 0, 0.292]], "relaxed_in": "r²SCAN", "starting_structure": "a calculated one from the Alexandria database"}, "ground_state": {"method": "r²SCAN", "program": "our DFT code", "energy_above_hull_meV_per_atom": 59, "magnetic_order": "none"}, "run_times": {"this_property": ["Our DFT code, r²SCAN single point with Bader charges (7 atoms, 800 k-points): 25 s on 4 vCPUs (AMD EPYC)."]}}